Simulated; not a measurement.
{"formula": "Ba2Y2O5", "space_group": "C2/m", "property": "refractive index and optical absorption", "method": {"name": "r²SCAN by independent particles, moved to HSE06's gap, without excitons, local fields, phonons or spin–orbit coupling", "program": "dft", "known_error": "In our tests on 54 crystals with direct gaps over 1.2 eV, it missed the refractive index measured below the gap by 3% on average, while Abbe numbers were about a quarter too high, and absorption near the edge was often only half the measured."}, "notes": ["Coordinates of k are in the reciprocal axes of the conventional cell.", "The remaining notes are on the crystal's structure and ground state.", "The gap in r²SCAN is typically 20 to 30% too narrow, by our tests."], "caution": "The crystal's structure or ground state is in some doubt; see the notes after the results.", "structure": {"cell": {"a": 12.346, "b": 4.299, "c": 7.082, "beta": 123.71}, "sites": [["Ba", "4i", 0.3702, 0, 0.0214], ["Y", "4i", 0.1125, 0, 0.4132], ["O", "2a", 0, 0, 0], ["O", "4i", 0.1133, 0, 0.7265], ["O", "4i", 0.3442, 0, 0.6188]], "relaxed_in": "r²SCAN", "starting_structure": "a calculated one from the Alexandria database"}, "values": {"refractive_index_at_long_wavelengths": 1.93, "electronic_permittivity": 3.71, "refractive_index_at_589_nm": 1.96, "refractive_index_at_589_nm_by_polarisation": {"at 11° from c": 1.95, "at 23° from a": 1.96, "along b": 1.98}, "birefringence_at_long_wavelengths": 0.021, "birefringence_at_589_nm": 0.023, "abbe_number": 38, "onset_of_direct_absorption_at_1_per_μm_eV": 4.84, "onset_above_band_gap_eV": 0.5, "onset_of_direct_absorption_at_10_per_μm_eV": 5.62, "direct_absorption_at_589_nm_per_μm": 0, "efficiency_of_an_ideal_solar_cell_0.5_μm_thick_by_direct_absorption_percent": 0.0}, "ground_state": {"method": "r²SCAN", "program": "dft", "energy_above_hull_meV_per_atom": 56, "magnetic_order": "none"}, "notes_on_the_results": {"notes": ["Every transition is moved up by 1.02 eV, which makes the least direct gap 4.52 eV, as in HSE06. The band gap in HSE06 is 4.35 eV, and without phonons nothing is absorbed between the two.", "The transition across r²SCAN's least direct gap, at a point near k = (1, 0.29, 0), is weak: its Kane energy 2|p|²/m is 0.06 eV, as a mean over polarisations. The first transition at that point whose mean Kane energy is 1 eV or more lies 2.91 eV higher.", "Direct absorption that is under 1 per μm, but can still matter in a thick piece, begins at the least direct gap of 4.52 eV.", "Some polarisation reaches 1 per μm at 4.81 eV, and at 4.97 eV all of them do, a spread of 0.15 eV. The first polarisation lies at 7° from c and the last at 10° from a, 59° apart.", "Up to 12 eV, the mean ε₂, smoothed, has a peak of 5.5 at 9.4 eV.", "The onsets share the error of HSE06's gap. In our tests on crystals other than halides to which it gave 4 to 6 eV, HSE06 missed 14 measured band gaps by 0.4 eV on average, nearly always too narrow, and 28 edges of absorption by as much, either way.", "The remaining notes are on the crystal's structure and ground state.", "Another structure of this formula, one built by analogy in space group Pbam, lies 5 meV per atom below the crystal."]}, "run_times": {"this_property": ["HSE06 single point with band energies (9 atoms, 36 k-points, bands at 3 k-points): 7 s on 16 vCPUs (AMD EPYC 9R45).", "r²SCAN single point with independent-particle optics, 2 runs (9 atoms, 108 k-points): 12 s (1 k-point for the optics, 38 empty bands) and 2.3 min (52 empty bands) on 4 vCPUs (AMD EPYC).", "Together these used 12 vCPU-minutes."]}}